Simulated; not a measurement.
{"formula": "LaPt2Au3", "space_group": "Imm2", "property": "Mössbauer parameters", "of": {"nucleus": "197Au"}, "method": {"name": "r²SCAN", "program": "dft", "known_error": "Those of linear gold(I) were 11 to 38% too small, and those of square-planar gold(III) up to 1.9 mm/s off, most of all where the measured one is near zero."}, "notes": ["Spin–orbit coupling is left out, which can move the gradients at and beside Pt and Au. In our tests it moved some heavy elements' by next to nothing, and Bi's in Bi₂Se₃ by over half."], "values": {"sites": {"Au1": {"isomer_shift_mm_per_s": null, "quadrupole_splitting_mm_per_s": 0.36, "Vzz_1e21_V_per_m2": 3.05, "asymmetry": 0.79, "Vzz_axis": "along b"}, "Au2": {"isomer_shift_mm_per_s": null, "quadrupole_splitting_mm_per_s": -3.68, "Vzz_1e21_V_per_m2": -34.6, "asymmetry": 0.14, "Vzz_axis": "at 41° to its shortest bond (to Au)"}}}, "structure": {"cell": {"a": 5.465, "b": 5.537, "c": 7.702}, "sites": [["La", "2a", 0, 0, 0], ["Pt", "4d", 0, 0.2493, 0.3681], ["Au", "2b", 0, 0.5, 0.7447], ["Au", "4c", 0.2486, 0, 0.6168]], "relaxed_in": "r²SCAN", "starting_structure": "a guess, made by putting other elements into another crystal's structure, and relaxing or resizing it with learned potentials"}, "ground_state": {"method": "r²SCAN", "program": "dft", "energy_above_hull_meV_per_atom": 0, "magnetic_order": "none"}, "notes_on_the_results": {"notes": ["The parameters are for atoms at rest. Velocities are for the γ ray of 77.3 keV. The splitting has the sign of eQVzz, for the ground level's tabulated quadrupole moment Q of +547 mb (Stone, IAEA, INDC(NDS)-0833, 2021). A site's number counts its element's sites in the structure's order.", "At Au1 the isomer shift comes out as +1.94 mm/s.", "At Au2 the isomer shift comes out as +2.44 mm/s.", "By Löwdin's projections in the DFT code, Au1's d orbitals hold 9.76 electrons, and dxy + dx²−y² − (dxz + dyz)/2 − dz² is −0.01, with z along the axis of Vzz; Au2's d orbitals hold 9.63 electrons, and dxy + dx²−y² − (dxz + dyz)/2 − dz² is +0.05, with z along the axis of Vzz. These counts move charge from anions to cations, so they compare only between sites with like neighbours, and to about 0.03 electron. A positive imbalance makes Vzz more positive, but uneven p orbitals, which aren't counted, often outweigh it.", "The isomer shift is against a source in Pt, from the density at the nucleus by a straight line that is fitted to the measured shifts of 12 sites. It misses those by nearly a fifth of their range, so the shift isn't given as a value."]}, "run_times": {"this_property": ["r²SCAN single point with electric field gradients (6 atoms, 15×15×15 k-mesh): 62 s on 4 vCPUs (AMD EPYC).", "r²SCAN single point with electric field gradients on a coarser k-mesh as a check (6 atoms, 1,536 k-points): 58 s on 4 vCPUs (Intel Xeon).", "r²SCAN single point (6 atoms, 9×9×9 k-mesh): 43 s on 4 vCPUs (AMD EPYC).", "Together these used 11 vCPU-minutes."]}}